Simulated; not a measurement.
{"material": "amorphous Ge₃₈As₅Se₄₉S₈", "family": "chalcogenide glasses", "design": {"Ge": 38, "As": 5, "Sb": 0, "Si": 0, "Ga": 0, "chalcogens": {"Se": 86, "S": 14}}, "nominal_atomic_percent": {"Ge": 38, "As": 5, "Se": 49.02, "S": 7.98}, "method": "A learned potential (a NEP fitted to r²SCAN-D3) cooled 16 melts of about 400 atoms from 1400 K at 0.5 K/ps in LAMMPS. The melts were cooled under 0.1 GPa, which was then released. The densities and neighbours are the potential's, at 300 K, over the 16 that stayed amorphous. The mean coordination counts an atom's neighbours, which lie within 1.18 times the sum of the covalent radii. The neighbours are counted in the same way. The rest are means over small cells, which the potential quenched faster. r²SCAN-D3 in the DFT code relaxed the atoms without spin, in a cell whose volume the potential had set, and HSE06 was run on the result. A gap lies between a cell's highest filled and lowest empty levels at Γ. The gap without tail states leaves about four orbitals per hundred atoms out of each band. The formation energy is from the elements' crystals, with no correction. The quench is many orders of magnitude faster than any real melt's, and the glass has no hydrogen or pores, so a deposited film may be denser or lighter. This composition may crystallise or unmix when it is really melted. In tests r²SCAN-D3 lowered the potential's resting cells by 20 to 75 meV/atom, so the potential's structures are approximate.", "check_against_measurements": {"summary": "This method's density was compared with 44 bulk chalcogenide glasses. It was 5% low on average and 12% low at worst, and a change between any two was off by 4.4% (root mean square). Between like glasses of one series it did no better than keeping the volume of an atom constant. The error follows the composition, for a reason that is unchecked. Ge–As–Se glasses with at most 25% Ge and at least 60% Se were 6 to 10% too light and GeS₂ 12%, while selenides with 33 to 40% Ge were within 2%, glasses with Ga within about 3%, and tellurides 0 to 5% too light. The number density is the same quantity over the known mean mass, so it has the same errors. No deposited film was compared, and nor was any gap, formation energy or coordination number.", "properties": {"density": {"bar": "met", "least_change_taken_as_resolved": "13%"}, "number density": {"bar": "met", "least_change_taken_as_resolved": "13%"}}}, "density_g_per_cm3": {"mean": 4.248, "standard_error": 0.01}, "atoms_per_nm3": {"mean": 35.229, "standard_error": 0.087}, "mean_coordination": {"mean": 2.814, "standard_error": 0.004}, "formation_energy_ev_per_atom": {"mean": -0.162, "standard_error": 0.003}, "r2scan_gap_ev": {"mean": 0.907, "standard_error": 0.048}, "r2scan_gap_without_tail_states_ev": {"mean": 1.528, "standard_error": 0.011}, "hse06_gap_ev": {"mean": 1.308, "standard_error": 0.047}, "hse06_gap_without_tail_states_ev": {"mean": 1.987, "standard_error": 0.018}, "each_glass_density_g_per_cm3": [4.194, 4.285, 4.261, 4.221, 4.232, 4.256, 4.204, 4.246, 4.264, 4.243, 4.318, 4.308, 4.163, 4.283, 4.221, 4.264], "neighbours": {"As": {"As": {"number": 0.475, "distance_angstrom": 2.507}, "Ge": {"number": 1.322, "distance_angstrom": 2.506}, "S": {"number": 0.075, "distance_angstrom": 2.258}, "Se": {"number": 1.184, "distance_angstrom": 2.429}}, "Ge": {"As": {"number": 0.174, "distance_angstrom": 2.506}, "Ge": {"number": 0.372, "distance_angstrom": 2.558}, "S": {"number": 0.43, "distance_angstrom": 2.284}, "Se": {"number": 2.715, "distance_angstrom": 2.451}}, "S": {"As": {"number": 0.047, "distance_angstrom": 2.258}, "Ge": {"number": 2.047, "distance_angstrom": 2.284}}, "Se": {"As": {"number": 0.121, "distance_angstrom": 2.429}, "Ge": {"number": 2.105, "distance_angstrom": 2.451}}}, "small_cells": {"asked": 6, "relaxed": 6, "with_hse06": 6, "whose_relaxation_ended_early": 0, "with_crystalline_order": 0}, "run_times": ["a learned potential's quench at 0.5 K/ps in LAMMPS, 4 melts to a run, 4 runs (400 atoms): 6,695 to 7,127 s each on 4 vCPUs (AMD EPYC).", "a learned potential's quench of 6 small cells in LAMMPS (79 atoms): 259 s on 4 vCPUs (Intel Xeon).", "r²SCAN-D3 relaxation, 6 runs (78 to 82 atoms): 139 to 260 s each on 16 vCPUs (AMD EPYC, Intel Xeon).", "r²SCAN-D3 single point, 6 runs (78 to 82 atoms): 9 to 19 s each on 16 vCPUs (AMD EPYC, Intel Xeon).", "HSE06 single point, 6 runs (78 to 82 atoms): 25 to 54 s each on 16 vCPUs (AMD EPYC, Intel Xeon)."]}